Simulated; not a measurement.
{"formula": "BaMg6Ga4", "space_group": "P-6m2", "property": "optical response and colour of a metal", "method": {"name": "r²SCAN", "program": "dft", "known_error": "In our tests on 21 metals, its reflectance near 633 nm missed the measured one by 4 percentage points in the median, but by 19 to 28 in copper, TiN and AuAl₂, and in an earlier test by 38 in VN."}, "notes": ["The spectrum is that of independent particles, without local fields or spin–orbit coupling. The free electrons' damping isn't calculated, but taken as 0.1 eV. The transitions between bands are smeared by 0.1 eV, and their lifetimes, which would smooth peaks and dips, are left out.", "A reflectance is a flat surface's at normal incidence, and the colour is that of its mirror reflection in daylight. They and ε are means over polarisations. The film is free-standing and has that mean ε, and the sunlight is AM1.5G. The sphere is far smaller than the wavelength, and a value for a range is a mean over photon energy. The dip is the lowest clear local minimum from 390 to 750 nm, and its place is only rough.", "The lowest plasmon is taken as the first energy at which ε₁ rises through zero with an ε₂ under 2, or under 5 if that zero is sharp. The strongest peak of energy loss can lie far higher. Over 8 eV ε₁ often grazes zero, so the plasmon can be many eV wide, and another zero could have counted. Its energy hasn't been tested against measurement."], "values": {"unscreened_plasma_energy_of_free_electrons_eV": 3.64, "least_unscreened_plasma_energy_over_polarisations_eV": 3.38, "polarisation_of_plasmon_and_onset": "along c", "lowest_plasmon_eV": 11.85, "interband_onset_eV": null, "reflectance_percent": {"450 nm": 69, "550 nm": 68, "633 nm": 66, "650 nm": 65}, "permittivity_at_633_nm": {"ε1": -5.5, "ε2": 38}, "dip_in_reflectance": {"wavelength_nm": 740, "reflectance_percent": 59}, "interband_ε2": {"0.5 eV": 74, "0.75 eV": 53, "1 eV": 47, "1.25 eV": 38, "1.5 eV": 33, "2 eV": 37, "3 eV": 14, "5 eV": 2.5}, "plasmonic_quality_−ε1/ε2_at_633_nm": 0.14, "colour_CIELAB": {"L*": 86, "a*": 0, "b*": -1, "C*": 1}, "sunlight_absorbed_by_an_opaque_piece_percent": 34, "daylight_through_a_10_nm_film_percent": 13, "width_of_hyperbolic_range_eV": 0.0, "absorption_of_a_small_sphere_in_water_um2_per_um3": {"400 to 700 nm": 9.7, "700 to 1350 nm": 4.0}, "mean_interband_ε2_from_800_to_2500_nm": 47}, "structure": {"cell": {"a": 7.92, "c": 4.492}, "sites": [["Ba", "1a", 0, 0, 0], ["Mg", "3j", 0.5328, 0.4672, 0], ["Mg", "3k", 0.2066, 0.7934, 0.5], ["Ga", "1c", "1/3", "2/3", 0], ["Ga", "3k", 0.7904, 0.2096, 0.5]], "relaxed_in": "r²SCAN", "starting_structure": "a calculated one from the Open Quantum Materials Database"}, "ground_state": {"method": "r²SCAN", "program": "dft", "energy_above_hull_meV_per_atom": 0, "magnetic_order": "none"}, "notes_on_the_results": {"notes": ["The free electrons' plasma energy is 3.64 eV (3.4 across c and 4.1 along c). The plasmon is given for light polarised along c, where the crystal conducts best. That polarisation's ε₁ first rises through zero at 1.28 eV, but with an ε₂ of 28 that is too damped to count as a plasmon. The lowest zero that is sharp, or has little loss, is the plasmon at 11.85 eV.", "For light polarised along c, the ε₂ of the transitions between bands is already over 1 at 0.3 eV, the lowest energy that is looked at, so no onset is given. A clear window, in which it stays under 1 just above the plasmon, is looked for only where the plasmon lies under 5 eV.", "At 633 nm, by axis, ε is −11 + 37i across c and 6.0 + 41i along c. Depending on the polarisation, it reflects 68% across c and 63% along c, a contrast of 6 points by the unrounded values.", "The absorption of a small sphere of it in water has no strong, clear peak between 0.5 and 5 eV, but rises to 146 μm² per μm³ by 5 eV. The sphere's plasmon needs ε₁ near −3.5 and a small ε₂.", "From 1.28 eV to 2.05 eV, ε₁ is negative for one polarisation and positive for another, and that is the widest of several such stretches. But to count as hyperbolic it has to be larger in size than ε₂ in both, and no such range is 0.05 eV wide. Within that stretch it comes nearest at 1.91 eV, where ε is −8.1 + 38i across c and 8.1 + 40i along c."]}, "run_times": {"this_property": ["r²SCAN single point with independent-particle optics (11 atoms, 360 k-points, 74 empty bands): 26 min on 4 vCPUs (AMD EPYC)."]}}